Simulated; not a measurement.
{"formula": "Mg2GaSn", "space_group": "P4/mmm", "property": "Bader charges", "method": {"name": "r²SCAN, with Bader's analysis of the density", "program": "our DFT code", "known_error": "In our tests on over 100 crystals, our DFT code's and VASP's mean charges of an element differed by 0.01 e in the median, and by about 0.3 e at most, in perchlorates, where our DFT code's match a calculation with all the electrons."}, "notes": ["A Bader charge is not an oxidation state: in a salt it's usually smaller, and in an alloy it also counts how the atoms share the space.", "Our own script averages the atoms' charges, and gives any maximum of the density on a bond between two like atoms of a non-metal or metalloid to those atoms.", "Electrons between the atoms, as in an electride, count as an atom's unless the density has a maximum there.", "The values leave out spin–orbit coupling.", "The remaining notes are on the crystal's structure and ground state.", "r²SCAN puts grey tin, the reference for Sn, about 0.1 eV per atom too far below white tin, the metal (against the real difference in Mehl et al., arXiv:2010.07168). So a metal's formation energy can be about 0.1 eV too high for each Sn atom, as our fit to measured intermetallics also finds, with a wide scatter. That changes its energy above the hull only where elemental Sn is a competing phase."], "structure": {"cell": {"a": 4.486, "c": 4.18}, "sites": [["Mg", "2e", 0, 0.5, 0.5], ["Ga", "1a", 0, 0, 0], ["Sn", "1c", 0.5, 0.5, 0]], "relaxed_in": "r²SCAN", "starting_structure": "a calculated one from the Alexandria database"}, "values": {"mean_charges_e": {"Mg": 1.5, "Ga": -1.2, "Sn": -1.79}, "mean_basin_volumes_Å3": {"Mg": 7.3, "Ga": 30.3, "Sn": 39.2}}, "ground_state": {"method": "r²SCAN", "program": "our DFT code", "energy_above_hull_meV_per_atom": 105, "magnetic_order": "none"}, "run_times": {"this_property": ["Our DFT code, r²SCAN single point with Bader charges (4 atoms, 2,592 k-points): 24 s on 4 vCPUs (Intel Xeon)."]}}